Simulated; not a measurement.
{"formula": "BiGaCrO5", "space_group": "C2/c", "property": "electric field gradients and quadrupole couplings", "method": {"name": "r²SCAN+U (U = 1 eV on Cr)", "program": "dft", "known_error": "In our tests on 74 crystals, none a known magnet or with a U, 83 quadrupole couplings lay typically 10% from the measured ones, but small ones can be far off, and in four salts with nearly degenerate d orbitals Fe's Mössbauer splittings were mostly 1.6 to 3 times too large."}, "notes": ["The gradients are for atoms at rest. Vzz is the tensor's principal value of largest size. A coupling is the size of eQVzz/h, for the isotope's tabulated quadrupole moment Q (Stone, IAEA, INDC(NDS)-0833, 2021, and for Bi arXiv:2503.19488). A site's number counts its element's sites in the structure's order. The gradients are calculated with harder PAW data than usual, which can change the gradients at elements other than Bi by about a tenth.", "Spin–orbit coupling is left out, which can move the gradients at and beside Bi. In our tests it moved some heavy elements' by next to nothing, and Bi's in Bi₂Se₃ by over half.", "The gradients are those of the magnetic state, whose order, uneven filling of the orbitals or slight distortion can give a site a gradient or an asymmetry that the structure's symmetry forbids. Where it makes a site's atoms differ, the largest is given. An NQR line leaves out the hyperfine field of that order, which would split it.", "The remaining notes are on the crystal's structure and ground state.", "r²SCAN+U can choose the wrong magnetic order, or give one to a crystal that really has none."], "caution": "Some of these results are doubtful; see the notes after them.", "values": {"sites": {"Bi": {"Vzz_1e21_V_per_m2": 32.5, "asymmetry": 0.42, "Vzz_axis": "at 90° to its shortest bond (to O)", "isotope": "209Bi", "quadrupole_coupling_size_MHz": 332, "highest_NQR_line_MHz": 54.5}, "Ga": {"Vzz_1e21_V_per_m2": 3.39, "asymmetry": 0.19, "isotope": "69Ga", "quadrupole_coupling_size_MHz": 14.0, "highest_NQR_line_MHz": 7.04}, "Cr": {"Vzz_1e21_V_per_m2": -3.33, "asymmetry": 0.75, "isotope": "53Cr", "quadrupole_coupling_size_MHz": 12.1, "highest_NQR_line_MHz": 6.57}, "O1": {"Vzz_1e21_V_per_m2": -1.43, "asymmetry": 0.67, "isotope": "17O", "quadrupole_coupling_size_MHz": 0.885, "highest_NQR_line_MHz": 0.247}, "O2": {"Vzz_1e21_V_per_m2": 2.79, "asymmetry": 0.86, "isotope": "17O", "quadrupole_coupling_size_MHz": 1.72, "highest_NQR_line_MHz": 0.467}, "O3": {"Vzz_1e21_V_per_m2": -4.88, "asymmetry": 0.8, "isotope": "17O", "quadrupole_coupling_size_MHz": 3.02, "highest_NQR_line_MHz": 0.826}}}, "structure": {"cell": {"a": 6.667, "b": 8.931, "c": 7.068, "beta": 113.49}, "sites": [["Bi", "4e", 0, 0.3291, 0.25], ["Ga", "4e", 0, 0.6826, 0.25], ["Cr", "4a", 0, 0, 0], ["O", "4e", 0, 0.0615, 0.25], ["O", "8f", 0.1028, 0.2049, 0.5923], ["O", "8f", 0.193, 0.4512, 0.9254]], "relaxed_in": "r²SCAN+U (U = 1 eV on Cr)", "starting_structure": "a calculated one from the Alexandria database"}, "ground_state": {"method": "r²SCAN+U", "program": "dft", "energy_above_hull_meV_per_atom": 92, "magnetic_order": "ferromagnetic"}, "notes_on_the_results": {"notes": ["By Löwdin's projections, Bi's p orbital along the axis of Vzz holds 0.45 electrons, and the two across it 0.52 each on average. These counts move charge from anions to cations, so they compare only between sites with like neighbours, and to about 0.03 electron. In our tests an imbalance of under 0.2 electron followed the gradient poorly.", "At Ga, Cr, O1, O2 and O3, a coarser mesh of k-points may change the gradient by up to a quarter, or by 0.04 × 10²¹ V/m² where it is small.", "Where the asymmetry is near 1, Vzz's sign and axis say little.", "The remaining notes are on the crystal's structure and ground state.", "The electrons with a U may settle in several states, and this is the lowest that a search found in this cell.", "The crystal comes out as a metal with its U, which suits insulators: a U favours moments, and an order of charges or orbitals that would open a gap can be missed."]}, "run_times": {"this_property": ["r²SCAN+U single point with electric field gradients, 2 runs (16 atoms, spin-polarised, 800 eV cutoff): 2.2 min (504 k-points) and 26 min (1,152 k-points) on 16 vCPUs (AMD EPYC).", "r²SCAN+U single point (16 atoms, 504 k-points, spin-polarised): 63 s on 16 vCPUs (AMD EPYC).", "Together these used 7.7 vCPU-hours."]}}